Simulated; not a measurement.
{"formula": "Li4SrP2", "space_group": "R-3m", "property": "point defect", "of": {"defect": "Mg on Li's site", "site": ["Li", "6c", 0, 0, 0.1377]}, "method": {"name": "r²SCAN supercell at one k-point, searched from several starting structures in PBEsol, corrected for its size, and set against HSE06's band edges", "program": "VASP 6.6.1, with our DFT code for the band edges and the permittivity, and pydefect 0.10.1 for the correction"}, "notes": ["Charges from +1 to −1 were calculated, in a supercell of 49 atoms whose images lie 10.2 Å apart. There, at one mean-value k-point, away from Γ, VASP relaxed eleven defect structures with PBEsol, and then, with r²SCAN, the best at each charge that the defect held. A relaxation stops, often at its first step in the second functional, once it is predicted to gain under 4 meV more in the first or 8 meV in the second, and that gain is counted. One that runs out of steps may have up to 50 meV left. The size correction (after Kumagai and Oba) uses a static permittivity of 13.2 to 17.6 by axis. Of two sites it is on the one that is lowest at a charge of +1, by 0.25 eV in PBEsol. Its other charges were started only there, and on another site its levels may differ.", "Aligned by the mean electrostatic potential, HSE06's valence-band top lies 0.31 eV below r²SCAN's, and its conduction-band bottom 0.04 eV below r²SCAN's, whose gap is 1.38 eV with the supercell's settings. Unless it is said below, a deep level stays put while those edges move, so its depth changes by that edge's shift.", "Only the nearest neighbours are listed, so longer bonds may be left out.", "The remaining notes are on the crystal's structure and ground state.", "The gap in r²SCAN is typically 20 to 30% too narrow, by our tests."], "caution": "Some of these results are doubtful; see the notes after them.", "structure": {"cell": {"a": 4.284, "c": 23.526}, "sites": [["Li", "6c", 0, 0, 0.1377], ["Li", "6c", 0, 0, 0.4298], ["Sr", "3a", 0, 0, 0], ["P", "6c", 0, 0, 0.2458]], "relaxed_in": "r²SCAN", "starting_structure": "a calculated one from the Materials Project"}, "values": {"host_band_gap_eV": 1.65, "stable_charges": [1, 0], "transition_levels": [{"charges": "+1/0", "above_valence_band_eV": 1.62, "below_conduction_band_eV": 0.03, "kind": "shallow donor"}], "formation_energy_with_fermi_level_at_valence_band_top_eV": {"+1": -1.01, "0": 0.61}, "formation_energy_with_fermi_level_in_mid_gap_eV": -0.18, "growth_for_these_energies": {"favours_the_defect": "most", "chemical_potentials_from_elements_at_0_K_eV": {"Mg": 0.0, "Li": -0.24}, "in_equilibrium_with": ["elemental Mg", "solid SrMg₂P₂ (structure by analogy)"]}}, "ground_state": {"method": "r²SCAN", "program": "our DFT code", "energy_above_hull_meV_per_atom": 0, "magnetic_order": "none"}, "notes_on_the_results": {"notes": ["The level (+1/0) is shallow: no deeper state of its electron was found by a search that began in PBEsol, and a hydrogen-like model with a calculated band mass of 0.45 free-electron masses binds it by roughly 0.029 eV.", "At a charge of +1, it has 4 P at 2.51 to 2.67 Å and 6 Li at 2.75 to 2.93 Å, where Li had 4 P at 2.54 to 2.74 Å and 6 Li at 2.66 to 2.82 Å.", "At a charge of −1 the extra electrons spread widely from each of the search's usual starting structures that settled in PBEsol, whose conduction band lies too low. So four distorted starting structures were relaxed again at a k-point where that band lies 0.58 eV higher. None gave a settled structure with those electrons localised in the gap. A DX centre isn't ruled out.", "With the Fermi level less than 1.01 eV above the valence-band top its energy is below zero, so it would form until it had pushed the Fermi level back."], "on_the_method": {"known_error": "Twenty donors' levels were 0.15 eV from measured ones on average, but the seven deeper than 0.1 eV were 0.4 off and the worst 1.4; formation energies were 0.5 eV off for Schottky and Frenkel pairs, nearly all in halides, and a like calculation of neutral oxygen vacancies was 0.8 eV off."}}, "run_times": {"this_property": ["Our DFT code, r²SCAN single point (7 atoms, 81 k-points): 5 s on 4 vCPUs (AMD EPYC).", "Our DFT code, HSE06 single point with band energies (7 atoms, 196 k-points, bands at 1 k-point): 28 s on 16 vCPUs (Intel Xeon).", "Our DFT code, r²SCAN single point with band energies (7 atoms, 196 k-points, bands at 4 k-points): 3 s on 4 vCPUs (AMD EPYC).", "Our DFT code, r²SCAN DFPT Γ-point phonons, permittivity and Born charges with their ground state (7 atoms, 196 k-points, further k-points of its own for the field's response): 18 s on 16 vCPUs (AMD EPYC).", "pydefect, finite-size charge corrections, 10 runs: 2 to 4 s each on 4 vCPUs (Intel Xeon), summing to 24 s.", "Its runs, timed or not, include those on the perfect crystal, and any on an element, but not those behind its hull of competing phases."]}}